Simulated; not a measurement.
{"formula": "YBi(BO3)2", "space_group": "R-3", "property": "lattice thermal conductivity", "of": {"temperature_K": 300}, "method": {"name": "harmonic phonons by finite displacements in r²SCAN", "program": "Our DFT code for the forces and phonopy 4.13 for the interpolation, with our own scripts for the force constants and sums", "known_error": "In our tests of r²SCAN, 11 of 136 crystals with a measured structure had an imaginary mode, and in 7 crystals whose lowest mode was at 20i to 73i cm⁻¹, VASP's lay within 9 cm⁻¹ of it."}, "notes": ["Wavevectors q are in the reciprocal axes of the conventional cell.", "The vibrations are calculated without spin–orbit coupling, which can shift them with such heavy atoms.", "The remaining notes are on the crystal's structure and ground state.", "With spin–orbit coupling a gap in r²SCAN is usually too narrow, so it needn't be nearer the real one than the gap without."], "values": {"conductivity_W_per_m_K": null}, "structure": {"cell": {"a": 5.052, "c": 16.888}, "sites": [["Y", "3a", 0, 0, 0], ["Bi", "3b", 0, 0, 0.5], ["B", "6c", 0, 0, 0.2512], ["O", "18f", 0.0155, 0.2802, 0.7485]], "relaxed_in": "r²SCAN", "starting_structure": "a calculated one, made by putting other elements into a structure from the Materials Project or the Crystallography Open Database and relaxing it with the learned potential PET-OMat"}, "ground_state": {"method": "r²SCAN", "program": "our DFT code", "energy_above_hull_meV_per_atom": 23, "magnetic_order": "none"}, "notes_on_the_results": {"notes": ["No conductivity was calculated, since the Boltzmann equation needs every phonon to be real.", "There are imaginary modes at 1 of the 4 wavevectors that were calculated. The lowest calculated mode is 33i cm⁻¹ at q = (0, 1/2, 1). It has 41% of its kinetic energy on Bi, 32% on O and 24% on Y, and moves the atoms mostly perpendicular to c. O moves furthest. So the crystal would distort at 0 K, unless zero-point motion prevents it. Heat can make such a structure stable, which harmonic phonons can't show.", "The remaining notes are on the crystal's structure and ground state.", "Without spin–orbit coupling, a wide gap in r²SCAN of an oxide of Bi is typically within about 10% of the measured edge of absorption."]}, "run_times": {"this_property": ["Our DFT code, r²SCAN single point, 13 runs (10 atoms, 128 k-points): 7 to 15 s each on 4 vCPUs (AMD EPYC), summing to 2.9 min.", "Our DFT code, r²SCAN single point, 38 runs (20 atoms, 64 k-points): 8 to 12 s each on 16 vCPUs (AMD EPYC), summing to 6.1 min.", "Our DFT code, r²SCAN DFPT permittivity and Born charges with their ground state (10 atoms, 81 k-points, further k-points of its own for the field's response): 9 s on 16 vCPUs (AMD EPYC).", "phonopy, phonon spectrum and thermal properties from given force constants (10 atoms): 5 s on 4 vCPUs (AMD EPYC).", "phonopy, phonon density of states from given force constants (10 atoms): 4 s on 4 vCPUs (AMD EPYC).", "Together these used 1.9 vCPU-hours."]}}